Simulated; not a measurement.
{"material": "amorphous SiO₂/largely crystalline HfO₂ with an oxide layer of 75% Ce and 25% Lu", "family": "dipole layers between amorphous silica and largely crystalline hafnia", "design": {"dopant": "Lu", "codopant": "Ce", "share": 75}, "added_cations_1e14_per_cm2": {"Ce": 5.44, "Lu": 1.81}, "method": "Learned potentials made this structure. NEP89 quenched the two films, and PET-MAD relaxed them, and then, with every mass set to 25 u, melted the middle of the stack at 5000 K, held it at 3200 K for 4.5 ps, cooled it to 1400 K in 9 ps and then to 100 K, and relaxed it. r²SCAN at 500 eV (PAW, Γ point, dipole correction) then relaxed it for up to 12 steps, towards 0.12 eV/Å. Atoms tagged 0 stayed where the potentials put them, and those tagged 2 moved as one body. The undoped stacks' and crystalline oxides' values were calculated beforehand in the DFT code, with the same PAW files. A threshold shift is the vacuum step of a blank, which is the same stack with a layer of HfO₂, less this stack's.", "check_against_measurements": "This method missed its check: for six elements, differences between mean shifts were 0.32 V off, where 0.25 was allowed and predicting no change gives 0.44. That supports a large change's direction, and not its size. The other quantities are unchecked. No measured shift was compared for Ce. No measured shift was compared for Lu.", "limits": "There is no silicon channel, gate metal or fixed charge, and the layer was put at the interface by hand. The potentials have no explicit long-range electrostatics. PET-MAD's energies favour large dipoles more than r²SCAN's do, so it probably exaggerates differences between layers. The slab's free faces can set its gap. The melt's height is fixed by an assumed volume for each oxide, which the added thickness mostly repeats.", "note": "This is one small glass. Its step scatters from glass to glass by 0.6 to 1.2 V, depending on the layer, so only the mean of many is a prediction. A state's shares are as the DFT code divides it among the atoms, and another division would give other shares.", "zero_of_the_shifts": "The blank only adds HfO₂ to HfO₂, which should shift nothing, yet its vacuum step lies 0.26 ± 0.05 V from that of the stack with no layer, for an unknown cause. So the zero of these shifts is unsure by about that much, and those from the blank were mostly more negative than the measured ones.", "threshold_shift_of_all_cells_V": {"mean": -0.427, "standard_error": 0.062, "cells": 127, "mean_from_the_stack_with_no_layer": -0.159}, "r2SCAN": {"vacuum_step_hafnia_less_silica_eV": -0.473, "slab_gap_eV": 1.042, "highest_filled_state_shares": {"O": 0.91, "Si": 0.0, "Hf": 0.03, "Ce": 0.05, "Lu": 0.0}, "lowest_empty_state_shares": {"O": 0.03, "Si": 0.0, "Hf": 0.0, "Ce": 0.96, "Lu": 0.0}, "threshold_shift_V": -0.261, "largest_force_left_eV_per_angstrom": 0.513, "dopants": {"Ce": {"effective_coordination_number": 5.31, "oxygen_bond_angstrom": 2.258, "share_of_its_oxygens_on_Si": 0.39, "share_of_its_oxygens_on_Hf": 0.54}, "Lu": {"effective_coordination_number": 5.85, "oxygen_bond_angstrom": 2.268, "share_of_its_oxygens_on_Si": 0.54, "share_of_its_oxygens_on_Hf": 0.38}}, "Si_O_Si_bridges": 41, "oxygens_on_one_Si": 14, "O_O_bonds": 0}, "structure_from_the_learned_potentials": {"cell_angstrom": [10.5, 10.5, 29.0], "elements": "O O Si O O O O O O O Si O O O Si Si O O Si Si O O Si Si O O Si O Si Si O Si Si Si Si Si O Si Si O Si O Si O O O O O Si O O O O O O Si O O O O O O O Si O O Si O O O O O O Hf Hf Hf O O O Hf O O O O O Hf O O O Hf Hf Hf O O O Hf O O O O O Hf O O O O O O O Hf O O O O Hf O Hf O O Hf Hf O O O Hf O O O O O Hf O Hf Hf Hf Hf O Hf O O O Hf O Hf O O O Ce O Lu O Ce O Ce Ce O Ce O O Lu O Ce O O O O O", "tags": "10100010110100101111011010000011100011111111101011110000100000100001011122112221211122111112122221211212212122121111121221112222222111121112222111111111111111111111111", "positions_angstrom": [[8.33, 8.764, 9.868], [10.096, 2.97, 5.93], [1.235, 9.651, 10.97], [10.276, 7.886, 8.054], [8.275, 9.634, 7.41], [0.673, 5.413, 7.172], [1.275, 0.613, 16.525], [6.567, 9.819, 5.265], [1.12, 6.366, 9.626], [0.517, 0.523, 11.567], [7.968, 6.648, 6.279], [5.85, 10.108, 14.017], [10.433, 0.871, 7.475], [6.603, 4.826, 8.271], [0.02, 1.65, 16.673], [10.237, 1.318, 5.92], [10.123, 2.222, 18.199], [9.721, 1.856, 13.162], [9.474, 1.158, 11.742], [1.653, 5.056, 10.389], [8.426, 7.992, 5.424], [3.652, 2.519, 11.045], [5.236, 1.104, 14.007], [3.906, 7.888, 7.829], [2.86, 5.885, 14.358], [9.047, 0.356, 5.296], [1.273, 0.52, 8.306], [5.052, 3.951, 6.45], [8.095, 9.594, 5.797], [8.754, 8.41, 8.362], [8.343, 4.769, 10.318], [4.294, 8.954, 10.85], [3.134, 2.709, 9.516], [2.573, 0.771, 5.766], [4.541, 2.48, 6.901], [5.128, 10.182, 5.93], [2.887, 9.821, 11.194], [4.994, 3.138, 11.764], [7.401, 9.32, 11.132], [6.177, 6.178, 10.69], [6.721, 4.914, 9.921], [5.819, 9.649, 10.789], [2.958, 4.845, 13.136], [2.637, 4.246, 9.399], [2.363, 5.469, 11.753], [2.347, 10.496, 7.202], [5.631, 2.016, 12.706], [4.578, 6.407, 7.68], [9.488, 3.662, 9.948], [0.317, 4.192, 10.725], [6.027, 3.587, 10.614], [9.187, 2.191, 10.507], [7.896, 7.128, 7.848], [5.435, 1.147, 6.612], [3.135, 2.264, 6.104], [9.962, 4.317, 6.893], [8.248, 0.105, 11.656], [4.354, 2.448, 8.507], [2.32, 7.533, 7.591], [6.473, 6.124, 5.922], [8.878, 5.3, 6.169], [1.109, 0.936, 5.085], [4.06, 8.4, 9.349], [0.96, 6.769, 8.066], [9.624, 3.639, 8.339], [4.681, 8.892, 6.816], [5.628, 5.337, 7.073], [1.868, 1.786, 9.129], [3.78, 10.468, 5.006], [0.5, 8.37, 11.595], [4.531, 4.462, 12.681], [0.997, 9.84, 9.363], [5.719, 5.677, 21.983], [6.974, 2.175, 23.564], [6.182, 3.232, 16.616], [8.442, 0.33, 18.44], [8.442, 5.679, 22.17], [5.72, 2.175, 21.982], [5.682, 0.426, 23.939], [6.336, 9.078, 15.856], [5.68, 7.432, 23.939], [4.267, 9.058, 18.527], [1.781, 4.181, 19.946], [1.176, 9.923, 14.099], [0.427, 3.927, 23.931], [9.558, 7.427, 22.457], [5.868, 1.859, 15.298], [9.799, 7.401, 20.426], [9.215, 0.708, 16.431], [5.82, 9.125, 19.787], [8.724, 3.892, 18.609], [6.976, 9.174, 23.564], [9.768, 0.507, 20.24], [3.194, 2.178, 22.178], [5.722, 9.172, 21.981], [9.557, 3.927, 22.456], [0.428, 0.426, 23.932], [7.073, 0.377, 19.995], [8.444, 9.176, 22.17], [4.552, 3.804, 20.368], [0.029, 5.747, 13.44], [4.306, 7.43, 22.469], [6.394, 7.173, 16.646], [8.124, 7.425, 23.987], [2.869, 3.927, 23.991], [7.71, 6.035, 13.84], [5.681, 3.929, 23.939], [2.326, 2.242, 18.464], [8.121, 3.927, 23.983], [1.719, 9.176, 23.564], [9.78, 3.702, 20.344], [0.427, 7.427, 23.932], [7.087, 4.216, 19.714], [2.052, 8.116, 15.86], [5.959, 2.169, 19.858], [6.996, 7.531, 19.55], [0.827, 2.094, 19.898], [0.47, 5.671, 21.975], [4.746, 5.511, 18.349], [1.72, 5.675, 23.563], [6.976, 5.677, 23.564], [9.875, 9.288, 18.16], [7.445, 2.196, 18.174], [8.274, 8.487, 15.396], [9.557, 0.428, 22.458], [3.192, 9.18, 22.178], [2.868, 0.428, 23.994], [3.193, 5.679, 22.177], [0.467, 2.175, 21.976], [8.123, 0.426, 23.986], [4.308, 0.428, 22.47], [1.735, 0.154, 19.681], [8.059, 6.391, 15.736], [0.47, 9.031, 19.836], [5.916, 5.954, 19.921], [4.308, 3.93, 22.467], [4.617, 7.435, 20.466], [3.319, 3.99, 18.684], [0.325, 2.915, 15.706], [0.469, 9.172, 21.976], [8.44, 2.176, 22.17], [1.721, 2.177, 23.563], [2.866, 7.427, 23.992], [0.569, 5.877, 19.815], [4.292, 7.975, 12.12], [2.478, 4.997, 17.067], [6.868, 9.803, 17.679], [3.365, 9.062, 14.274], [1.592, 7.48, 19.279], [5.906, 6.692, 12.75], [10.063, 6.632, 15.903], [1.288, 1.519, 13.875], [4.568, 0.644, 20.171], [3.338, 0.28, 18.082], [9.494, 6.785, 12.257], [4.875, 2.572, 18.057], [4.168, 6.387, 16.393], [7.522, 8.121, 12.212], [4.304, 9.756, 16.09], [0.994, 5.038, 15.449], [10.001, 5.354, 18.258], [0.06, 8.886, 15.991], [3.585, 0.923, 13.964], [5.049, 7.636, 14.628], [5.178, 4.666, 15.744], [2.086, 3.582, 13.648], [7.83, 4.497, 16.738]]}, "structure_after_r2SCAN": {"cell_angstrom": [10.5, 10.5, 29.0], "elements": "O O Si O O O O O O O Si O O O Si Si O O Si Si O O Si Si O O Si O Si Si O Si Si Si Si Si O Si Si O Si O Si O O O O O Si O O O O O O Si O O O O O O O Si O O Si O O O O O O Hf Hf Hf O O O Hf O O O O O Hf O O O Hf Hf Hf O O O Hf O O O O O Hf O O O O O O O Hf O O O O Hf O Hf O O Hf Hf O O O Hf O O O O O Hf O Hf Hf Hf Hf O Hf O O O Hf O Hf O O O Ce O Lu O Ce O Ce Ce O Ce O O Lu O Ce O O O O O", "tags": "10100010110100101111011010000011100011111111101011110000100000100001011122112221211122111112122221211212212122121111121221112222222111121112222111111111111111111111111", "positions_angstrom": [[8.347, 8.761, 9.87], [10.096, 2.97, 5.93], [1.278, 9.647, 10.954], [10.276, 7.886, 8.054], [8.275, 9.634, 7.41], [0.673, 5.413, 7.172], [1.424, 0.737, 16.0], [6.567, 9.819, 5.265], [1.073, 6.356, 9.628], [0.564, 0.546, 11.476], [7.968, 6.648, 6.279], [6.142, 10.315, 13.85], [10.433, 0.871, 7.475], [6.603, 4.826, 8.271], [0.119, 1.647, 16.318], [10.237, 1.318, 5.92], [10.342, 2.03, 17.909], [9.848, 1.877, 13.103], [9.521, 1.156, 11.71], [1.65, 5.054, 10.37], [8.426, 7.992, 5.424], [3.609, 2.578, 11.038], [5.4, 1.252, 13.891], [3.906, 7.888, 7.829], [2.983, 6.09, 14.277], [9.047, 0.356, 5.296], [1.273, 0.52, 8.306], [5.052, 3.951, 6.45], [8.095, 9.594, 5.797], [8.754, 8.41, 8.362], [8.365, 4.761, 10.313], [4.353, 8.96, 10.822], [3.12, 2.734, 9.49], [2.573, 0.771, 5.766], [4.541, 2.48, 6.901], [5.128, 10.182, 5.93], [2.935, 9.809, 11.194], [4.993, 3.211, 11.682], [7.426, 9.329, 11.141], [6.274, 6.223, 10.693], [6.751, 4.948, 9.9], [5.857, 9.682, 10.756], [3.021, 4.978, 13.117], [2.626, 4.272, 9.347], [2.371, 5.493, 11.716], [2.347, 10.496, 7.202], [5.746, 2.104, 12.533], [4.578, 6.407, 7.68], [9.5, 3.646, 9.944], [0.343, 4.151, 10.718], [5.976, 3.645, 10.498], [9.18, 2.176, 10.482], [7.896, 7.128, 7.848], [5.435, 1.147, 6.612], [3.135, 2.264, 6.104], [9.962, 4.317, 6.893], [8.316, 0.086, 11.663], [4.354, 2.448, 8.507], [2.32, 7.533, 7.591], [6.473, 6.124, 5.922], [8.878, 5.3, 6.169], [1.109, 0.936, 5.085], [4.08, 8.402, 9.339], [0.96, 6.769, 8.066], [9.624, 3.639, 8.339], [4.681, 8.892, 6.816], [5.628, 5.337, 7.073], [1.858, 1.798, 9.12], [3.78, 10.468, 5.006], [0.511, 8.379, 11.56], [4.568, 4.552, 12.593], [1.054, 9.814, 9.342], [5.998, 5.51, 21.598], [7.253, 2.007, 23.179], [6.266, 3.592, 16.407], [8.729, 0.267, 18.199], [8.721, 5.512, 21.784], [5.998, 2.008, 21.597], [5.961, 0.259, 23.554], [6.577, 9.17, 15.607], [5.959, 7.264, 23.554], [4.67, 8.718, 17.954], [2.096, 3.974, 19.674], [1.388, 9.917, 13.803], [0.706, 3.76, 23.546], [9.837, 7.26, 22.072], [5.929, 2.196, 15.083], [10.098, 7.193, 20.002], [9.381, 0.619, 16.088], [6.116, 8.933, 19.369], [9.006, 3.751, 18.248], [7.255, 9.006, 23.179], [10.06, 0.346, 19.902], [3.473, 2.011, 21.793], [6.001, 9.005, 21.596], [9.835, 3.76, 22.071], [0.707, 0.259, 23.546], [7.371, 0.262, 19.72], [8.723, 9.009, 21.785], [4.851, 3.689, 20.0], [0.103, 5.854, 13.394], [4.585, 7.263, 22.084], [6.662, 7.24, 16.416], [8.402, 7.258, 23.602], [3.147, 3.76, 23.606], [7.871, 6.034, 13.699], [5.959, 3.762, 23.554], [2.559, 2.1, 18.073], [8.4, 3.76, 23.598], [1.998, 9.009, 23.179], [10.076, 3.636, 19.954], [0.705, 7.26, 23.546], [7.4, 4.057, 19.41], [2.429, 8.435, 15.802], [6.251, 2.019, 19.474], [7.31, 7.327, 19.216], [1.129, 1.925, 19.541], [0.749, 5.504, 21.59], [5.242, 5.134, 17.851], [1.999, 5.508, 23.178], [7.254, 5.51, 23.179], [10.168, 9.226, 17.804], [7.739, 2.109, 17.873], [8.48, 8.546, 15.052], [9.836, 0.261, 22.073], [3.47, 9.012, 21.793], [3.146, 0.26, 23.608], [3.471, 5.512, 21.792], [0.746, 2.008, 21.591], [8.402, 0.258, 23.601], [4.587, 0.261, 22.085], [2.01, -0.021, 19.298], [8.28, 6.476, 15.563], [0.763, 8.833, 19.474], [6.217, 5.761, 19.572], [4.587, 3.762, 22.082], [4.885, 7.226, 20.033], [3.592, 3.788, 18.368], [0.301, 3.01, 15.498], [0.748, 9.005, 21.591], [8.719, 2.009, 21.785], [2.0, 2.009, 23.178], [3.145, 7.26, 23.607], [0.889, 5.668, 19.434], [4.389, 7.968, 12.08], [2.774, 5.023, 16.932], [7.157, 9.708, 17.462], [3.508, 9.184, 14.078], [1.909, 7.301, 18.927], [5.94, 6.602, 12.783], [10.289, 6.815, 15.797], [1.478, 1.616, 13.659], [4.859, 0.398, 19.713], [3.638, 0.085, 17.714], [9.507, 6.758, 12.141], [5.13, 2.432, 17.734], [4.366, 6.559, 16.314], [7.524, 8.115, 12.2], [4.652, 10.164, 15.844], [1.087, 5.069, 15.53], [10.536, 5.02, 17.731], [0.211, 9.009, 15.652], [3.739, 1.028, 13.764], [5.214, 7.854, 14.563], [5.431, 5.001, 15.322], [2.22, 3.716, 13.726], [8.049, 4.599, 16.546]]}, "run_times": ["melt and quench of 2 cells with the learned potential PET-MAD, 64 runs (167 atoms): 2,022 to 11,481 s each on 4 vCPUs (AMD EPYC, Intel Xeon).", "r²SCAN relaxation, 128 runs (167 atoms): 419 to 11,751 s each on 16 vCPUs (AMD EPYC, Intel Xeon).", "HSE06 single point, 4 runs (167 atoms): 603 to 1,278 s each on 16 vCPUs (AMD EPYC, Intel Xeon)."]}